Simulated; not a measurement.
{"formula": "AgGaS2", "space_group": "Pna2_1", "property": "spin–orbit splittings at the band edges", "method": {"name": "r²SCAN with spin–orbit coupling", "program": "dft", "known_error": "In our tests on 11 semiconductors with no atom heavier than tellurium, r²SCAN's split-off energies were typically 5% under the measured ones (in Carrier and Wei, arXiv:cond-mat/0403409), while its gaps are usually too narrow, and its spin splittings have had only one test against measurement (Sakano et al., arXiv:1205.3005)."}, "notes": ["The bands, and so the gap, were made self-consistent with spin–orbit coupling, with no atom moved.", "Coordinates of k are in the reciprocal axes of the conventional cell.", "The remaining notes are on the crystal's structure and ground state.", "r²SCAN puts Cu's and Ag's filled d levels too high, so such a compound's gap is typically 0.6 to 1.1 eV too narrow, and can close."], "values": {"r²SCAN_gap_without_the_coupling_eV": 1.71, "r²SCAN_gap_with_the_coupling_eV": 1.7, "valence_top_at": "near k = (0, 0.04, 0)", "conduction_bottom_at": "Γ", "valence_spin_splitting_meV": 6, "valence_spin_splitting_coefficient_α_eV_Å": 0.09, "conduction_spin_splitting_meV": 0, "conduction_spin_splitting_coefficient_α_eV_Å": "under 0.05"}, "measured": ["Measured on AgGaS2 (Pna21): band gap 2.7 eV (nanostructure, 295 K, optical absorption)."], "structure": {"cell": {"a": 6.631, "b": 8.043, "c": 6.478}, "sites": [["Ag", "4a", 0.0856, 0.1263, 0], ["Ga", "4a", 0.0689, 0.6261, 0.008], ["S", "4a", 0.0589, 0.6083, 0.6545], ["S", "4a", 0.1001, 0.1404, 0.6097]], "relaxed_in": "r²SCAN", "starting_structure": "a guess, made by putting other elements into another crystal's structure, and relaxing or resizing it with learned potentials"}, "ground_state": {"method": "r²SCAN", "program": "dft", "energy_above_hull_meV_per_atom": 0, "magnetic_order": "none"}, "notes_on_the_results": {"notes": ["Without the coupling, neither edge is a threefold level that lies clear of the other bands, so no split-off energy is given.", "Spins at the valence edge: the band's two branches lie 6.0 meV apart. The edge lies 0.033 Å⁻¹ from Γ, where time reversal makes them meet, and 1.8 meV higher than the band there. Near Γ they part by 2αk, with a linear coefficient α of 0.09 eV Å along [0 1 0] and next to nothing across it. The spins keep mostly to one axis, along [1 0 0]. Their component along it makes up 99% of their squared length, with each direction of k weighted by its splitting squared. By the same measure, Rashba's pattern makes up 58%.", "Spins at the conduction edge: the band's two branches lie within 1 meV of each other. Near Γ they have no splitting that is linear in k, or one with a coefficient under 0.05 eV Å."]}, "run_times": {"this_property": ["r²SCAN+SOC single point with band energies (16 atoms, 36 k-points, with a search for the band edges over many further k-points): 98 s on 16 vCPUs (AMD EPYC)."]}}